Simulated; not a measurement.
{"material": "amorphous SiO₂/largely crystalline HfO₂ with an oxide layer of 75% Ge and 25% Th", "family": "dipole layers between amorphous silica and largely crystalline hafnia", "design": {"dopant": "Ge", "codopant": "Th", "share": 25}, "added_cations_1e14_per_cm2": {"Ge": 5.44, "Th": 1.81}, "method": "Learned potentials made this structure. NEP89 quenched the two films, and PET-MAD relaxed them, and then, with every mass set to 25 u, melted the middle of the stack at 5000 K, held it at 3200 K for 4.5 ps, cooled it to 1400 K in 9 ps and then to 100 K, and relaxed it. r²SCAN at 500 eV (PAW, Γ point, dipole correction) then relaxed it for up to 12 steps, towards 0.12 eV/Å. Atoms tagged 0 stayed where the potentials put them, and those tagged 2 moved as one body. The undoped stacks' and crystalline oxides' values were calculated beforehand in the DFT code, with the same PAW files. A threshold shift is the vacuum step of a blank, which is the same stack with a layer of HfO₂, less this stack's.", "check_against_measurements": "This method missed its check: for six elements, differences between mean shifts were 0.32 V off, where 0.25 was allowed and predicting no change gives 0.44. That supports a large change's direction, and not its size. The other quantities are unchecked. No measured shift was compared for Ge. No measured shift was compared for Th.", "limits": "There is no silicon channel, gate metal or fixed charge, and the layer was put at the interface by hand. The potentials have no explicit long-range electrostatics. PET-MAD's energies favour large dipoles more than r²SCAN's do, so it probably exaggerates differences between layers. The slab's free faces can set its gap. The melt's height is fixed by an assumed volume for each oxide, which the added thickness mostly repeats.", "note": "This is one small glass. Its step scatters from glass to glass by 0.6 to 1.2 V, depending on the layer, so only the mean of many is a prediction. A state's shares are as the DFT code divides it among the atoms, and another division would give other shares.", "zero_of_the_shifts": "The blank only adds HfO₂ to HfO₂, which should shift nothing, yet its vacuum step lies 0.26 ± 0.05 V from that of the stack with no layer, for an unknown cause. So the zero of these shifts is unsure by about that much, and those from the blank were mostly more negative than the measured ones. This layer's mean shift is negative from the blank and positive from the stack with no layer, so the calculation doesn't show which way it moves a threshold.", "threshold_shift_of_all_cells_V": {"mean": -0.106, "standard_error": 0.07, "cells": 124, "mean_from_the_stack_with_no_layer": 0.166}, "r2SCAN": {"vacuum_step_hafnia_less_silica_eV": -1.145, "slab_gap_eV": 4.258, "highest_filled_state_shares": {"Si": 0.01, "O": 0.96, "Hf": 0.02, "Ge": 0.01, "Th": 0.0}, "lowest_empty_state_shares": {"Si": 0.03, "O": 0.57, "Hf": 0.17, "Ge": 0.21, "Th": 0.02}, "threshold_shift_V": -0.83, "largest_force_left_eV_per_angstrom": 0.086, "dopants": {"Ge": {"effective_coordination_number": 4.23, "oxygen_bond_angstrom": 1.782, "share_of_its_oxygens_on_Si": 0.32, "share_of_its_oxygens_on_Hf": 0.59}, "Th": {"effective_coordination_number": 5.46, "oxygen_bond_angstrom": 2.3, "share_of_its_oxygens_on_Si": 0.4, "share_of_its_oxygens_on_Hf": 0.6}}, "Si_O_Si_bridges": 41, "oxygens_on_one_Si": 14, "O_O_bonds": 0}, "structure_from_the_learned_potentials": {"cell_angstrom": [10.5, 10.5, 29.0], "elements": "Si Si O O O Si O Si Si O O Si O O Si O O O O O O Si O O Si Si Si Si O O O Si O O O O Si O Si O O O O O Si O O O Si O O Si O Si O O Si O O O Si O Si O O O O O Si O Si O O O O Hf O Hf O Hf O O Hf O Hf Hf O O Hf O O O Hf O Hf O Hf O O O Hf O Hf O Hf Hf O Hf O O O O O O O O O O O O Hf O O O O Hf Hf O O Hf O O O Hf Hf Hf O Hf O O Hf O O O O O O O Ge Ge O O O O O Ge O Ge O O O O Ge Ge Th O Th O", "tags": "011011000100011110110110101111011001110111111100100100111010000011000100212111112222122221121212211111221112212111212121221212121222212221112211111111111111111111111111", "positions_angstrom": [[5.265, 9.789, 6.072], [7.465, 5.816, 9.187], [9.096, 4.373, 13.16], [4.364, 3.748, 6.477], [8.459, 1.499, 12.205], [0.151, 4.734, 13.124], [2.082, 4.79, 7.128], [4.171, 7.804, 8.086], [0.012, 1.104, 6.799], [3.161, 0.659, 12.515], [4.382, 6.175, 7.805], [0.307, 8.926, 5.808], [2.952, 1.602, 7.282], [8.532, 4.484, 16.568], [8.637, 9.438, 10.736], [5.967, 1.045, 12.63], [4.806, 8.13, 12.019], [5.263, 8.869, 7.45], [9.616, 2.756, 10.302], [9.818, 0.039, 10.617], [6.665, 4.502, 8.598], [0.052, 7.372, 14.794], [1.797, 2.949, 8.988], [0.81, 10.486, 5.911], [9.854, 1.508, 11.281], [8.231, 9.89, 6.045], [7.979, 8.654, 13.752], [4.833, 7.015, 10.822], [3.969, 5.834, 11.565], [0.809, 1.639, 11.949], [0.596, 0.721, 8.297], [7.035, 1.138, 11.409], [5.718, 1.679, 19.665], [3.448, 6.298, 5.436], [4.139, 8.991, 5.146], [8.576, 5.268, 10.25], [2.383, 1.665, 11.524], [6.8, 2.48, 10.542], [2.056, 1.378, 8.615], [0.575, 6.154, 13.825], [9.033, 8.292, 9.668], [10.488, 2.339, 19.352], [6.306, 6.626, 10.112], [5.253, 3.838, 12.826], [9.93, 4.354, 10.195], [2.914, 3.182, 11.754], [1.498, 8.148, 5.017], [10.365, 4.466, 8.604], [7.369, 5.55, 16.192], [6.758, 9.815, 5.386], [2.825, 8.132, 7.227], [5.949, 3.353, 9.469], [8.307, 6.558, 7.897], [2.994, 7.885, 5.62], [4.045, 7.868, 9.675], [2.635, 0.913, 10.06], [4.194, 4.206, 11.695], [8.932, 0.849, 6.436], [8.472, 8.849, 12.212], [9.318, 9.075, 5.118], [3.603, 5.219, 6.697], [0.397, 2.699, 6.689], [4.455, 2.186, 7.084], [5.073, 0.924, 6.247], [4.722, 4.013, 10.193], [0.414, 4.762, 11.46], [5.297, 2.321, 8.483], [10.45, 8.149, 7.226], [1.056, 3.74, 7.797], [7.238, 10.31, 10.512], [9.045, 8.014, 8.056], [8.076, 9.159, 7.478], [2.159, 5.681, 23.924], [9.227, 1.969, 15.101], [9.154, 5.681, 23.92], [7.976, 0.702, 16.135], [2.296, 6.991, 20.011], [3.808, 5.626, 19.711], [1.055, 10.269, 18.036], [7.434, 0.412, 19.722], [9.148, 2.871, 23.98], [2.153, 0.43, 23.93], [0.406, 1.722, 23.558], [0.41, 0.469, 21.974], [9.232, 3.565, 18.274], [9.161, 9.56, 22.46], [9.159, 0.432, 23.931], [0.405, 3.195, 22.171], [3.907, 6.971, 23.556], [8.182, 1.605, 18.16], [2.542, 9.145, 16.535], [5.656, 8.12, 23.983], [9.172, 8.005, 17.648], [5.652, 0.43, 23.916], [4.254, 10.36, 16.463], [7.414, 0.463, 21.973], [2.157, 4.308, 22.452], [8.789, 6.848, 19.37], [0.341, 7.906, 18.853], [2.11, 4.501, 20.314], [7.289, 5.604, 19.916], [5.745, 5.359, 16.83], [9.152, 4.306, 22.454], [7.392, 5.717, 21.974], [0.3, 6.126, 19.908], [3.973, 0.625, 19.811], [1.344, 0.896, 15.273], [5.65, 4.31, 22.456], [2.159, 2.873, 23.98], [9.572, 9.814, 16.578], [2.157, 8.123, 23.982], [7.471, 9.22, 18.48], [6.093, 0.389, 17.023], [5.786, 9.689, 20.296], [7.411, 8.441, 22.171], [2.331, 1.776, 19.958], [5.652, 5.678, 23.934], [9.236, 10.176, 20.284], [3.894, 0.461, 21.968], [7.719, 10.041, 14.541], [5.657, 9.552, 22.453], [5.649, 2.871, 23.98], [2.224, 9.727, 20.289], [3.908, 8.437, 22.163], [7.282, 4.054, 18.685], [3.902, 1.721, 23.55], [1.838, 3.257, 18.636], [3.904, 3.185, 22.155], [5.492, 4.644, 20.392], [7.406, 6.97, 23.558], [0.41, 8.441, 22.161], [0.411, 5.718, 21.969], [7.399, 3.191, 22.161], [0.563, 0.523, 19.832], [0.409, 6.974, 23.552], [2.158, 9.559, 22.454], [3.911, 5.714, 21.972], [2.233, 8.476, 18.564], [5.699, 6.99, 19.398], [6.801, 2.429, 15.741], [7.402, 1.724, 23.552], [9.162, 8.121, 23.983], [9.152, 4.557, 20.322], [7.718, 6.973, 16.829], [0.421, 4.845, 18.432], [3.426, 6.74, 17.8], [3.705, 1.373, 17.79], [0.832, 8.796, 14.629], [0.418, 2.406, 15.268], [4.636, 6.74, 16.52], [0.002, 7.115, 16.394], [6.636, 7.784, 13.854], [4.162, 9.462, 18.559], [0.618, 2.936, 16.928], [4.304, 1.458, 15.106], [0.896, 9.89, 16.078], [0.916, 3.562, 14.029], [4.953, 7.973, 13.742], [4.529, 9.588, 14.362], [4.143, 6.843, 14.821], [6.992, 5.352, 14.662], [5.402, 8.322, 16.83], [4.501, 0.711, 13.57], [5.801, 8.589, 18.669], [7.281, 3.415, 13.775], [9.021, 7.634, 14.384], [5.6, 2.835, 17.63], [3.666, 4.096, 18.302]]}, "structure_after_r2SCAN": {"cell_angstrom": [10.5, 10.5, 29.0], "elements": "Si Si O O O Si O Si Si O O Si O O Si O O O O O O Si O O Si Si Si Si O O O Si O O O O Si O Si O O O O O Si O O O Si O O Si O Si O O Si O O O Si O Si O O O O O Si O Si O O O O Hf O Hf O Hf O O Hf O Hf Hf O O Hf O O O Hf O Hf O Hf O O O Hf O Hf O Hf Hf O Hf O O O O O O O O O O O O Hf O O O O Hf Hf O O Hf O O O Hf Hf Hf O Hf O O Hf O O O O O O O Ge Ge O O O O O Ge O Ge O O O O Ge Ge Th O Th O", "tags": "011011000100011110110110101111011001110111111100100100111010000011000100212111112222122221121212211111221112212111212121221212121222212221112211111111111111111111111111", "positions_angstrom": [[5.265, 9.789, 6.072], [7.493, 5.798, 9.177], [9.353, 4.381, 13.074], [4.364, 3.748, 6.477], [8.573, 1.496, 12.168], [0.391, 4.807, 13.025], [2.082, 4.79, 7.128], [4.171, 7.804, 8.086], [0.012, 1.104, 6.799], [3.31, 0.666, 12.465], [4.382, 6.175, 7.805], [0.307, 8.926, 5.808], [2.952, 1.602, 7.282], [8.942, 4.578, 16.41], [8.786, 9.473, 10.693], [6.102, 1.046, 12.539], [5.017, 8.163, 11.973], [5.263, 8.869, 7.45], [9.723, 2.793, 10.341], [9.97, 0.07, 10.588], [6.665, 4.502, 8.598], [0.37, 7.465, 14.663], [1.802, 2.949, 8.98], [0.81, 10.486, 5.911], [9.986, 1.524, 11.281], [8.231, 9.89, 6.045], [8.221, 8.697, 13.714], [4.913, 7.036, 10.804], [4.069, 5.865, 11.583], [0.923, 1.664, 11.977], [0.596, 0.721, 8.297], [7.169, 1.146, 11.339], [6.102, 1.74, 19.549], [3.448, 6.298, 5.436], [4.139, 8.991, 5.146], [8.603, 5.259, 10.252], [2.489, 1.682, 11.519], [6.906, 2.485, 10.48], [2.056, 1.378, 8.615], [0.836, 6.237, 13.681], [9.136, 8.303, 9.646], [10.887, 2.405, 19.197], [6.362, 6.642, 10.073], [5.38, 3.864, 12.817], [9.993, 4.392, 10.199], [3.022, 3.196, 11.76], [1.498, 8.148, 5.017], [10.365, 4.466, 8.604], [7.758, 5.63, 16.073], [6.758, 9.815, 5.386], [2.825, 8.132, 7.227], [5.984, 3.34, 9.458], [8.307, 6.558, 7.897], [2.994, 7.885, 5.62], [4.075, 7.873, 9.677], [2.674, 0.93, 10.045], [4.295, 4.234, 11.715], [8.932, 0.849, 6.436], [8.637, 8.89, 12.16], [9.318, 9.075, 5.118], [3.603, 5.219, 6.697], [0.397, 2.699, 6.689], [4.455, 2.186, 7.084], [5.073, 0.924, 6.247], [4.788, 4.018, 10.209], [0.577, 4.853, 11.348], [5.297, 2.321, 8.483], [10.45, 8.149, 7.226], [1.056, 3.74, 7.797], [7.392, 10.333, 10.43], [9.045, 8.014, 8.056], [8.076, 9.159, 7.478], [2.567, 5.751, 23.772], [9.535, 2.019, 14.964], [9.563, 5.751, 23.768], [8.313, 0.776, 16.041], [2.687, 7.064, 19.89], [4.195, 5.699, 19.57], [1.422, 10.342, 17.898], [7.831, 0.485, 19.574], [9.556, 2.941, 23.828], [2.562, 0.5, 23.778], [0.814, 1.792, 23.406], [0.818, 0.539, 21.822], [9.661, 3.645, 18.105], [9.569, 9.63, 22.308], [9.568, 0.502, 23.779], [0.813, 3.265, 22.019], [4.315, 7.04, 23.404], [8.56, 1.679, 18.028], [2.893, 9.217, 16.397], [6.064, 8.19, 23.831], [9.553, 8.095, 17.53], [6.06, 0.5, 23.764], [4.6, 10.442, 16.373], [7.822, 0.533, 21.821], [2.566, 4.378, 22.3], [9.179, 6.932, 19.246], [0.732, 7.966, 18.716], [2.52, 4.557, 20.167], [7.689, 5.681, 19.761], [6.14, 5.444, 16.753], [9.56, 4.376, 22.302], [7.801, 5.787, 21.822], [0.702, 6.187, 19.76], [4.347, 0.703, 19.687], [1.659, 0.98, 15.116], [6.058, 4.38, 22.304], [2.567, 2.943, 23.828], [9.928, 9.905, 16.449], [2.565, 8.193, 23.83], [7.851, 9.309, 18.313], [6.426, 0.491, 16.938], [6.191, 9.748, 20.147], [7.819, 8.511, 22.019], [2.709, 1.852, 19.861], [6.06, 5.748, 23.782], [9.626, 10.235, 20.135], [4.303, 0.531, 21.816], [7.974, 10.09, 14.484], [6.065, 9.622, 22.301], [6.057, 2.941, 23.828], [2.613, 9.802, 20.148], [4.316, 8.507, 22.011], [7.713, 4.141, 18.529], [4.31, 1.791, 23.398], [2.249, 3.297, 18.486], [4.312, 3.255, 22.003], [5.893, 4.705, 20.225], [7.814, 7.04, 23.406], [0.818, 8.511, 22.009], [0.819, 5.788, 21.817], [7.807, 3.261, 22.009], [0.951, 0.599, 19.69], [0.818, 7.044, 23.4], [2.566, 9.629, 22.302], [4.319, 5.784, 21.82], [2.608, 8.539, 18.429], [6.094, 7.073, 19.266], [7.119, 2.514, 15.638], [7.81, 1.794, 23.4], [9.57, 8.191, 23.831], [9.562, 4.635, 20.171], [8.101, 7.053, 16.714], [0.847, 4.917, 18.284], [3.803, 6.814, 17.69], [4.048, 1.48, 17.7], [1.153, 8.881, 14.483], [0.717, 2.475, 15.128], [5.015, 6.804, 16.422], [0.367, 7.211, 16.264], [6.883, 7.825, 13.832], [4.533, 9.542, 18.433], [0.939, 3.0, 16.786], [4.56, 1.534, 15.027], [1.248, 9.968, 15.936], [1.207, 3.67, 13.927], [5.206, 8.026, 13.686], [4.786, 9.646, 14.288], [4.434, 6.869, 14.758], [7.308, 5.411, 14.564], [5.77, 8.392, 16.705], [4.659, 0.759, 13.5], [6.18, 8.674, 18.53], [7.493, 3.475, 13.672], [9.321, 7.713, 14.297], [5.979, 2.933, 17.561], [4.047, 4.183, 18.145]]}, "run_times": ["melt and quench of 2 cells with the learned potential PET-MAD, 64 runs (168 atoms): 2,076 to 5,942 s each on 4 vCPUs (AMD EPYC, Intel Xeon).", "r²SCAN relaxation, 127 runs (168 atoms): 163 to 1,431 s each on 16 vCPUs (AMD EPYC, Intel Xeon).", "HSE06 single point, 4 runs (168 atoms): 518 to 877 s each on 16 vCPUs (AMD EPYC, Intel Xeon)."]}